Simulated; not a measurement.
{"formula": "AgCuRuO4", "space_group": "Imma", "property": "electronic permittivity and Born charges", "method": {"name": "HSE06 perturbation theory, with the ions held, on the structure from r²SCAN, in its magnetic order", "program": "dft", "known_error": "In our tests of HSE06 on 15 magnetic insulators, beside four in which it gave no value or didn't finish, the electronic permittivity was typically 6% from the measured one, and no crystal's mean error was much over 10%, except in two compounds of Eu, whose values were 20 and 51% too high, but no tested crystal had a moment on a 4d or 5d metal."}, "notes": ["HSE06, or a U, can also open a gap in a crystal that is really a metal, and an insulator's response then doesn't apply to it.", "The indices and the reflectance, at normal incidence, hold well below the gap and above the vibrations, and the polarisability is by Clausius and Mossotti's relation. A single permittivity is a mean over directions, and the single index and the reflectance follow from the mean electronic permittivity. The principal indices are listed lowest first, and the birefringence is their spread.", "Tensors have x along a and y in the plane of a and b, and a Born tensor is that of the atom at its site's listed position, with a row for each direction of the field. An element's sites are numbered in the structure's order.", "The structure's stability wasn't tested in HSE06.", "The remaining notes are on the crystal's structure and ground state.", "r²SCAN binds monovalent Cu in oxides too weakly against divalent Cu and the metal, by about 0.1 eV for each Cu atom in our test against measurement. So it makes Cu₂O unstable against CuO and Cu, though the real one is stable.", "Without a U, r²SCAN can turn an insulating oxide or halide with moments into a metal.", "r²SCAN can give a metal moments that are too large, or that the real one lacks, and can choose the wrong order."], "caution": "Some of these results are doubtful; see the notes after them.", "structure": {"cell": {"a": 5.613, "b": 6.009, "c": 10.046}, "sites": [["Ag", "4e", 0, 0.25, 0.6692], ["Cu", "4c", 0.25, 0.25, 0.25], ["Ru", "4a", 0, 0, 0], ["O", "8h", 0, 0.0437, 0.1957], ["O", "8i", 0.2256, 0.25, 0.9908]], "relaxed_in": "r²SCAN", "starting_structure": "a calculated one from the Alexandria database"}, "values": {"electronic_permittivity": 9.47, "refractive_index": 3.08, "principal_refractive_indices": [2.679, 3.187, 3.328], "birefringence": 0.649, "reflectance_below_the_gap": 0.26, "electronic_polarisability_Å3_per_formula_unit": 14.9, "electronic_permittivity_tensor": [[7.18, 0, 0], [0, 10.2, 0], [0, 0, 11.1]], "born_charges_e": [{"site": "Ag", "mean": 1.14, "tensor": [[1.21, 0, 0], [0, 1.16, 0], [0, 0, 1.05]]}, {"site": "Cu", "mean": 2.19, "tensor": [[2.43, 0, 1.24], [0, 1.88, 0], [2.62, 0, 2.27]]}, {"site": "Ru", "mean": 7.49, "tensor": [[3.52, 0, 0], [0, 11.05, 0.4], [0, -0.07, 7.9]]}, {"site": "O1", "mean": -2.52, "tensor": [[-1.48, 0, 0], [0, -1.92, -0.41], [0, -0.66, -4.16]]}, {"site": "O2", "mean": -2.89, "tensor": [[-2.1, 0, 0.07], [0, -5.12, 0], [0.12, 0, -1.45]]}]}, "ground_state": {"method": "r²SCAN", "program": "dft", "energy_above_hull_meV_per_atom": 33, "magnetic_order": "ferrimagnetic"}, "notes_on_the_results": {"notes": ["Those differ slightly, which adds to the error of any difference between the runs, and can by itself fail a check.", "The field's first k-mesh was too coarse, so HSE06's response is from a finer one.", "The crystal has no gap in r²SCAN, and a separate run found one of 0.63 eV in HSE06.", "Where the gap without exact exchange is narrow or closed, as it is here, HSE06's electronic permittivity can be far off.", "The remaining notes are on the crystal's structure and ground state.", "The ground state leaves out spin–orbit coupling, which is strong on Ru, and can change or remove the moments, and with them the order and any gap."]}, "run_times": {"this_property": ["HSE06 single point (14 atoms, 48 k-points, spin-polarised): 31 s on 16 vCPUs (Intel Xeon).", "HSE06 DFPT permittivity and Born charges with their ground state (14 atoms, 48 k-points, 4×4×4 k-mesh for the field's response in a reduced basis, 3×3×3 k-mesh for the exact exchange in that response, spin-polarised): 60 min on 32 vCPUs (Intel Xeon).", "HSE06 DFPT permittivity and Born charges with their ground state (14 atoms, 6×6×6 k-mesh, further k-points of its own for the field's response, spin-polarised): 35 min on 32 vCPUs (Intel Xeon).", "Together these used 51 vCPU-hours."]}}